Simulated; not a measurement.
{"formula": "Ba3Bi2Te2S4", "space_group": "R-3m", "property": "Raman spectrum", "method": {"name": "harmonic modes at Γ, from force constants by displacements in r²SCAN+rVV10, and Born charges and Raman tensors by perturbation theory in r²SCAN, with Placzek's formula for a powder's areas at 532 nm and 300 K, off resonance", "program": "The DFT code, with our own scripts for the modes, their symmetries and their areas", "known_error": "In our tests on 40 insulators, half of 110 measured Raman lines were met within 1.4%, and nine in ten within 7%; the line of largest area was the one that is measured strongest in 8 of 10 crystals (whose spectra we took from memory), and no efficiency was set against a measured one."}, "notes": ["Strongest means of largest area. Widths aren't calculated, and a narrow line may stand taller.", "Only a few kinds of bond are examined in naming a mode's motion, so it may also stretch others.", "The vibrations are calculated without spin–orbit coupling, which can shift them with such heavy atoms.", "The remaining notes are on the crystal's structure and ground state.", "The ground state's two gaps alone don't show whether spin–orbit coupling has inverted the bands.", "Without spin–orbit coupling, the gap in r²SCAN+rVV10 of a compound of Pb, Bi or Po can be far wider than the real one, as it is in PbTe and Bi₂Te₃.", "With spin–orbit coupling a gap in r²SCAN+rVV10 is usually too narrow, unless the bands are inverted, so it needn't be nearer the real one than the gap without."], "caution": "Some of these results are doubtful; see the notes after them.", "structure": {"cell": {"a": 4.408, "c": 63.337}, "sites": [["Ba", "3a", 0, 0, 0], ["Ba", "6c", 0, 0, 0.2737], ["Bi", "6c", 0, 0, 0.4491], ["Te", "6c", 0, 0, 0.1907], ["S", "6c", 0, 0, 0.0885], ["S", "6c", 0, 0, 0.3631]], "relaxed_in": "r²SCAN+rVV10", "starting_structure": "a calculated one, made by putting other elements into a structure from the Materials Project or the Crystallography Open Database and relaxing it with the learned potential PET-OMat"}, "values": {"lines_allowed_by_symmetry": 10, "strongest_line_cm-1": 104, "strongest_line_percent_of_area": 70, "strongest_line_efficiency_1e-9_per_cm_per_sr": 19000, "total_efficiency_1e-9_per_cm_per_sr": 28000, "lines": [{"frequency_cm-1": 20, "symmetry": "Eg", "area_percent_of_strongest": null, "kinetic_energy_and_motion": "Bi 68%, Te 25%"}, {"frequency_cm-1": 36, "symmetry": "A1g", "area_percent_of_strongest": null, "kinetic_energy_and_motion": "Bi 53%, Te 31%"}, {"frequency_cm-1": 53, "symmetry": "Eg", "area_percent_of_strongest": 10, "kinetic_energy_and_motion": "Ba 80%"}, {"frequency_cm-1": 93, "symmetry": "A1g", "area_percent_of_strongest": 3, "kinetic_energy_and_motion": "Ba 74%"}, {"frequency_cm-1": 104, "symmetry": "Eg", "area_percent_of_strongest": 100, "kinetic_energy_and_motion": "Te 70%, Bi 23%; stretches Bi–Te"}, {"frequency_cm-1": 148, "symmetry": "A1g", "area_percent_of_strongest": 28, "kinetic_energy_and_motion": "Te 59%, Bi 39%; stretches Bi–Te"}, {"frequency_cm-1": 167, "symmetry": "Eg", "area_percent_of_strongest": "<1", "kinetic_energy_and_motion": "S 85%; stretches Ba–S"}, {"frequency_cm-1": 173, "symmetry": "Eg", "area_percent_of_strongest": "<1", "kinetic_energy_and_motion": "S 98%; stretches Ba–S"}, {"frequency_cm-1": 236, "symmetry": "A1g", "area_percent_of_strongest": "<1", "kinetic_energy_and_motion": "S 96%; stretches Ba–S"}, {"frequency_cm-1": 255, "symmetry": "A1g", "area_percent_of_strongest": "<1", "kinetic_energy_and_motion": "S 87%; stretches Ba–S"}], "optical_modes_by_where_symmetry_allows_them": {"Raman": "5A1g + 5Eg", "infrared": "5A2u + 5Eu"}, "mean_electronic_permittivity": 8.63}, "ground_state": {"method": "r²SCAN+rVV10", "program": "dft", "energy_above_hull_meV_per_atom": 29, "magnetic_order": "none"}, "notes_on_the_results": {"notes": ["Its lines under 50 cm⁻¹ aren't counted among the strongest, in the shares or in the efficiencies. They lie close to the laser's own line, and their areas go nearly as the inverse square of an unsure frequency. As calculated, and in percent of the strongest line above 50 cm⁻¹, those areas are 1 at 20 and 56 at 36 cm⁻¹.", "For the three strongest lines above 50 cm⁻¹, the sites with at least 15% of the kinetic energy are: Te (70%) and Bi (23%) in the Eg line at 104 cm⁻¹; Te (59%) and Bi (39%) in the A1g line at 148 cm⁻¹; Ba2 (80%) in the Eg line at 53 cm⁻¹. An element's sites are numbered in the structure's order.", "With a least direct gap of only 0.93 eV in r²SCAN+rVV10, the Raman strengths are rough, and in our test a gap of 1.2 eV gave ZnO the wrong strongest line. They grow fast as a gap narrows, so any error in the gap shows in them, and a laser of 2.33 eV that is near the real gap, or above it, gives other strengths, by resonance.", "A separate calculation of its harmonic spectrum, by frozen waves, found no imaginary mode at its own wavevectors."]}, "run_times": {"this_property": ["r²SCAN+rVV10 finite-difference Γ-point phonons with their ground state, 2 runs (11 atoms): 48 s (100 k-points) and 1.8 min (242 k-points) on 16 vCPUs (AMD EPYC).", "r²SCAN DFPT permittivity and Born charges with their ground state (11 atoms, 100 k-points, further k-points of its own for the field's response): 45 s on 16 vCPUs (AMD EPYC).", "r²SCAN DFPT Raman tensors and χ⁽²⁾ with their ground state (11 atoms, 25 k-points, 675-point k-mesh for the density and further k-points of its own for the field's response): 9.2 min on 16 vCPUs (Intel Xeon).", "Together these used 3.3 vCPU-hours."]}}